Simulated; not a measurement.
{"what": "One Ar atom of 50 eV hits bare Mo(110), at 75° from the normal, as an ion from a plasma would", "aimed_at": "point 1 of an evenly scattered sequence, travelling at 198° from the x axis", "series": "Other records change one of the energy, the projectile, the angle, the aim and the surface.", "method": "Born–Oppenheimer dynamics on r²SCAN forces from plane-wave PAW DFT in VASP, at a cutoff of 400 eV, with the PAW files Mo_sv_GW and Ar_GW, the Γ point, Gaussian smearing of 0.2 eV and no dipole correction. Our script moved the atoms by velocity Verlet, with a varying time step. The slab was relaxed in r²SCAN, to forces of 0.03 eV/Å, and starts at rest, with no thermal or zero-point motion. The Ar arrives as a neutral atom with 50 eV far from the surface, and stands for an ion that has been neutralised on its way in. The atoms at the slab's back are on weak springs, with friction and a mass of at least 16 daltons, so that they take up the shock as a deep solid would. Atoms over 5.4 Å to the side of the first contact have a weaker friction, which takes up what would have spread sideways, unless the projectile has touched them or they're off their sites. Spin-polarised states are tried as atoms come loose, but only for H and for those with two or more unpaired electrons when free, and not always for fast ones, which can be taken out from 1 Å beyond a bond's length. If a trial's state is lower, and the atom or group that gains the moment is loose, that gets the difference back as motion, having been pulled back by too high a state. Otherwise the difference is lost. Whatever comes clear of the slab is taken out of the cell, and its energy is corrected for the rest of its way by calculating it and the slab apart. The run ends 60 fs after the last atom had 1 eV or was on its way out, or at a limit of time or steps. It goes on for up to 510 fs after the hardest collision while a halogen, or a projectile heavier than He, is driven in and most of the energy is potential, since it may then rebound. If a bond has changed, an atom other than H is over 2 Å from its place, or the slab has gained or lost an atom, it's then relaxed with its back held, which is a sudden quench.", "surface": "The slab was cut from the bulk crystal, with 5 atomic layers. The lowest 2 are held at the bulk's places. For this impact it was repeated sideways, to 2.17 times the area. The cell is Mo₁₃₀, over 182 Å², and 8.8 Å thick. Here only 26 atoms count as its back, and the rest are free.", "known_errors": "This is one trajectory, and no yield or mean. The first collision changes smoothly with the aim and the energy, but what leaves and what damage stays can change wholly with a shift of a few tenths of an Å, as a real surface's vibrations would bring. The surface is undamaged, where one under a plasma is soon disordered. The electrons stay in their ground state, so an ion's neutralisation energy and any heating of the electrons are left out. The usual cells' sizes and frictions were tested with the learned potential NEP89 and a ZBL repulsion, on 780 impacts of Ar at 25 to 75 eV on 13 surfaces, against cells of about 800 to 1,500 atoms, which for the amorphous ones were wider but no deeper. The projectile's fate was the same in 97%, and the energy that it kept differed by a mean 0.4% of the impact's. Where either cell lost an atom off its top, both lost as many in about 70%. The counts of broken bonds differed by 28% of their mean. In r²SCAN this method passed our check against measured scattering and trapping of noble gases on Pt and W, which doesn't test damage or sputtering. For Xe of 4 to 14 eV on Pt(111), the 89 of 96 trajectories that left at the measured angles lost a mean 47% of their energy, against 53% measured at 800 K (Rettner, Barker and Bethune, Phys. Rev. Lett. 67, 2183 (1991), read off a later replot). Their mean error was 11% of the loss, and 34% of its larger changes, of which 94% had the right sign. That met the mark that we had set beforehand. Of He atoms of 8, 15 and 25 eV on W(100), in a narrower cell of 64 atoms with the c(2×2) reconstruction, 0 of 32, 4 of 32, 9 of 32 weren't reflected, which a thin slab and a short run overstate, against 1%, 6%, 20% measured (van Gorkum and Kornelsen, Radiat. Eff. 52, 25 (1980)). That met the mark that we had set beforehand.", "doubts": ["Some of these results are doubtful; see the notes after them."], "depths": "Depths count down from the host's top, which is the highest atom of its own elements in the slab at rest, outside any loose molecule, and are negative above that. Bonds are judged by distance.", "first_atoms_near_the_line_of_flight_in_r²SCAN": [{"atom": "Mo", "depth_Å": 0.0, "off_the_line_by_Å": 1.79, "bonded_to": "10 Mo", "its_shortest_bond_Å": 2.64, "Bader_charge_e": -0.06}, {"atom": "Mo", "depth_Å": 0.0, "off_the_line_by_Å": 1.24, "bonded_to": "10 Mo", "its_shortest_bond_Å": 2.64, "Bader_charge_e": -0.06}, {"atom": "Mo", "depth_Å": 0.0, "off_the_line_by_Å": 1.27, "bonded_to": "10 Mo", "its_shortest_bond_Å": 2.64, "Bader_charge_e": -0.06}, {"atom": "Mo", "depth_Å": 0.0, "off_the_line_by_Å": 1.23, "bonded_to": "10 Mo", "its_shortest_bond_Å": 2.64, "Bader_charge_e": -0.06}], "outcome_in_r²SCAN": "The Ar is reflected, and keeps 48.77 eV (97.5% of its energy). Nothing else leaves within 223 fs. No bond is left broken or new.", "the_trajectory_in_r²SCAN": {"fs": 223, "steps": 205, "the_projectile's_greatest_depth_Å": -1.84, "its_closest_approaches_Å": {"Mo": 2.01}, "what_came_clear": [{"what": "Ar", "through": "the top", "clear_after_fs": 162, "kinetic_energy_far_away_eV": 48.77, "degrees_from_the_normal": 77, "turned_by_degrees": 28, "cost_of_the_rest_of_its_way_when_taken_out_eV": 0.02}], "greatest_kinetic_energy_of_one_of_the_slab's_atoms_eV": {"Mo": {"in_the_trajectory": 0.45, "from_a_head-on_collision_of_two_free_atoms": 41.51}}, "where_the_energy_is_at_the_end_eV": {"the_motion_of_all_that_left": 48.77, "the_motion_of_all_that_stayed": 0.46, "potential_energy": 0.31, "taken_up_by_friction": 0.3, "lost_by_the_total's_error": 0.15}, "some_steps": {"columns": ["fs", "the projectile's depth, Å", "its kinetic energy, eV", "its nearest atom, Å", "the slab's kinetic energy, eV", "the potential energy, eV"], "rows": [[0.8, -4.19, 50.03, "Mo 4.28", 0.0, -0.03], [5.0, -4.02, 50.02, "Mo 4.23", 0.0, -0.03], [9.2, -3.86, 50.01, "Mo 4.13", 0.0, -0.03], [13.4, -3.69, 50.0, "Mo 3.79", 0.0, -0.02], [17.6, -3.52, 49.97, "Mo 3.54", 0.0, -0.02], [21.7, -3.35, 49.97, "Mo 3.40", 0.0, -0.01], [25.9, -3.18, 49.9, "Mo 3.38", 0.0, 0.05], [30.1, -3.01, 49.82, "Mo 3.34", 0.0, 0.13], [61.4, -1.93, 46.84, "Mo 2.01", 0.16, 2.96], [94.0, -2.1, 47.83, "Mo 2.33", 0.58, 1.56], [128.0, -3.13, 48.81, "Mo 3.37", 0.31, 0.77], [161.9, -4.26, 48.8, "Mo 4.61", 0.36, 0.56], [205.2, null, null, null, 0.56, 0.28]]}}, "the_hardest_collision": {"about": "The step with the greatest force on the projectile, before anything had left. Its potential energy counts from the slab at rest and the projectile far away, and is a single point in each method on r²SCAN's structures. ", "fs": 61.4, "depth_Å": -1.93, "nearest_atom": "Mo", "distance_Å": 2.01, "r²SCAN_force_eV_per_Å": 11.1, "the_projectile's_kinetic_energy_eV": 46.84, "potential_energy_eV": {"r²SCAN": 2.96, "r²SCAN+rVV10": 2.77, "PBEsol": 2.55, "RPBE": 3.47}, "the_methods'_spread": "0.92 eV, which is 2% of the impact's energy"}, "starting_structure": {"about": "36 atoms at and beneath the first contact, relaxed in r²SCAN. All places are in Cartesian Å, with x and y from the aim, and z from the host's top. The line of flight crosses x = y = 0 at z = 2.00.", "cell": [[8.532, -10.725, 0.0], [13.745, 4.022, 0.0], [0.0, 0.0, 22.8]], "atoms": ["Mo 2.26 0.70 0.00", "Mo 5.10 2.04 0.00", "Mo 4.63 -0.64 0.00", "Mo 2.73 3.38 0.00", "Mo 1.78 -1.98 0.00", "Mo -0.11 2.04 0.00", "Mo -0.59 -0.64 0.00", "Mo 7.47 0.70 0.00", "Mo 5.58 4.72 0.00", "Mo 4.15 -3.32 0.00", "Mo 0.36 4.72 0.00", "Mo 7.00 -1.98 0.00", "Mo 3.21 6.06 0.00", "Mo 7.95 3.38 0.00", "Mo 1.31 -4.66 0.00", "Mo 3.68 1.37 -2.12", "Mo 3.21 -1.31 -2.12", "Mo 1.31 2.71 -2.12", "Mo 0.84 0.03 -2.12", "Mo 6.05 0.03 -2.12", "Mo 4.15 4.05 -2.12", "Mo 6.52 2.71 -2.12", "Mo 5.58 -2.65 -2.12", "Mo 1.78 5.39 -2.12", "Mo 0.36 -2.65 -2.12", "Mo -1.53 1.37 -2.12", "Mo 2.73 -3.99 -2.12", "Mo -1.06 4.05 -2.12", "Mo 8.89 1.37 -2.12", "Mo 2.26 0.70 -4.37", "Mo 5.10 2.04 -4.37", "Mo 4.63 -0.64 -4.37", "Mo 2.73 3.38 -4.37", "Mo 1.78 -1.98 -4.37", "Mo -0.11 2.04 -4.37", "Mo -0.59 -0.64 -4.37"]}, "notes_on_the_results": {"doubts": ["The total energy's final error, of 0.15 eV (under 1% of the impact's energy), is over a tenth of the little that the projectile lost."]}, "run_times": ["r²SCAN relaxation in VASP, 2 runs (130 atoms): 4,029 to 4,378 s each on 32 vCPUs (AMD EPYC).", "single points of a free atom or molecule in VASP, in several spin states (r²SCAN) (1 atoms): 32 s on 16 vCPUs (AMD EPYC).", "a leg of a r²SCAN trajectory in VASP, 5 runs (131 atoms): 3,513 to 12,529 s each on 32 vCPUs (AMD EPYC).", "single points in VASP (r²SCAN, r²SCAN+rVV10, PBEsol, RPBE), 2 runs (130 to 131 atoms): 1,904 to 2,795 s each on 32 vCPUs (AMD EPYC).", "single points of a free atom or molecule in VASP, in several spin states (r²SCAN, r²SCAN+rVV10, PBEsol, RPBE) (1 atoms): 54 s on 16 vCPUs (AMD EPYC).", "r²SCAN single point in VASP, with Bader's charges by critic2 (130 atoms): 1,314 s on 32 vCPUs (AMD EPYC)."]}